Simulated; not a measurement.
{"material": "amorphous SiO₂/largely crystalline HfO₂ with an oxide layer of Gd", "family": "dipole layers between amorphous silica and largely crystalline hafnia", "design": {"dopant": "Gd", "codopant": null, "share": 50}, "added_cations_1e14_per_cm2": {"Gd": 7.26}, "method": "Learned potentials made this structure. NEP89 quenched the two films, and PET-MAD relaxed them, and then, with every mass set to 25 u, melted the middle of the stack at 5000 K, held it at 3200 K for 4.5 ps, cooled it to 1400 K in 9 ps and then to 100 K, and relaxed it. r²SCAN in VASP at 420 eV (PAW, Γ point, dipole correction) then relaxed it for up to 12 steps, towards 0.12 eV/Å. Atoms tagged 0 stayed where the potentials put them, and those tagged 2 moved as one body. A threshold shift is the vacuum step of a blank, which is the same stack with a layer of HfO₂, less this stack's. The learned potential is poor for open 4f shells, so it melted Y in place of Gd, and only the DFT relaxation tells the two apart. There Gd is trivalent, with its 4f electrons held in the core, so their levels are left out of the gap. Our DFT code has no PAW file of Eu, Gd or Yb with 4f in the core, so VASP calculated these cells. The undoped ones are our DFT code's.", "check_against_measurements": "This method missed its check: for six elements, differences between mean shifts were 0.32 V off, where 0.25 was allowed and predicting no change gives 0.44. That supports a large change's direction, and not its size. The other quantities are unchecked. Measured with Gd alone, in other stacks: about −0.35 V from a cap of unknown dose, though +0.11 V without the gate's silicon overlayer (Caraveo-Frescas et al., Applied Physics Letters, 2012).", "limits": "There is no silicon channel, gate metal or fixed charge, and the layer was put at the interface by hand. The potentials have no explicit long-range electrostatics. PET-MAD's energies favour large dipoles more than r²SCAN's do, so it probably exaggerates differences between layers. The slab's free faces can set its gap. The melt's height is fixed by an assumed volume for each oxide, which the added thickness mostly repeats.", "note": "This is one small glass. Its step scatters from glass to glass by 0.6 to 1.2 V, depending on the layer, so only the mean of many is a prediction. A state's shares are of its weight inside VASP's PAW spheres, and another division would give other shares.", "zero_of_the_shifts": "The blank only adds HfO₂ to HfO₂, which should shift nothing, yet its vacuum step lies 0.26 ± 0.05 V from that of the stack with no layer, for an unknown cause. So the zero of these shifts is unsure by about that much, and those from the blank were mostly more negative than the measured ones.", "threshold_shift_of_all_cells_V": {"mean": -0.396, "standard_error": 0.07, "cells": 127, "mean_from_the_stack_with_no_layer": -0.132}, "r2SCAN": {"vacuum_step_hafnia_less_silica_eV": -0.68, "slab_gap_eV": 4.126, "highest_filled_state_shares": {"O": 0.95, "Si": 0.0, "Hf": 0.05, "Gd": 0.0}, "lowest_empty_state_shares": {"O": 0.21, "Si": 0.02, "Hf": 0.49, "Gd": 0.28}, "threshold_shift_V": -1.178, "largest_force_left_eV_per_angstrom": 0.286, "dopants": {"Gd": {"effective_coordination_number": 5.23, "oxygen_bond_angstrom": 2.299, "share_of_its_oxygens_on_Si": 0.47, "share_of_its_oxygens_on_Hf": 0.68}}, "Si_O_Si_bridges": 40, "oxygens_on_one_Si": 16, "O_O_bonds": 0}, "structure_from_the_learned_potentials": {"cell_angstrom": [10.5, 10.5, 29.0], "elements": "O O Si O Si O O O O O Si Si O O O O O O O Si O O Si O O O O O Si O O O O Si O Si O Si O O Si O O O Si O O O Si O Si Si Si Si Si O O O O O O O O O Si Si Si Si O Si O Si Hf O O O Hf Hf O O O O O O Hf Hf O O O O O O O O O O O O O O O Hf Hf O O Hf Hf O O Hf Hf O O O Hf O O Hf Hf Hf O Hf O O O O O Hf O O Hf Hf O Hf O O O O Hf Hf O O Hf Hf O O Gd O O Gd O Gd Gd Gd O O O O O Gd Gd O Gd O", "tags": "00010011011110000011101100110101000001010110010010111111110011111000000011221221212122212111122122222211211112222122112211212112221121111212111211111111111111111111", "positions_angstrom": [[3.497, 2.172, 6.122], [4.709, 10.22, 8.449], [0.591, 2.062, 8.484], [7.541, 2.663, 9.238], [2.102, 1.363, 6.132], [1.678, 7.81, 5.024], [0.86, 2.073, 10.073], [2.737, 3.523, 11.219], [9.574, 1.588, 8.14], [8.423, 0.582, 10.466], [6.777, 4.026, 9.634], [8.482, 6.061, 11.469], [5.351, 3.673, 10.353], [1.025, 2.388, 5.467], [9.637, 4.157, 6.215], [4.038, 8.484, 5.676], [7.383, 0.137, 8.091], [5.687, 0.768, 6.282], [4.681, 7.706, 10.859], [4.114, 4.432, 11.029], [0.333, 5.91, 9.84], [10.448, 8.305, 8.757], [4.694, 0.998, 9.475], [7.487, 4.908, 10.836], [1.365, 6.654, 7.405], [8.922, 6.267, 7.836], [8.647, 7.177, 10.305], [2.367, 7.907, 9.673], [2.509, 8.99, 5.782], [9.664, 8.949, 13.404], [2.26, 10.498, 5.257], [3.309, 1.142, 10.275], [4.19, 7.248, 8.053], [8.236, 1.189, 8.959], [9.948, 6.637, 5.489], [6.011, 10.142, 7.423], [7.526, 5.428, 5.795], [3.79, 7.135, 9.621], [5.747, 3.474, 6.197], [5.091, 7.564, 13.625], [4.978, 2.168, 6.736], [7.699, 6.961, 12.669], [9.705, 5.418, 12.253], [4.911, 2.234, 8.38], [9.001, 5.64, 6.344], [7.243, 9.594, 12.329], [5.216, 6.1, 6.157], [1.629, 1.094, 7.681], [8.682, 4.92, 16.681], [0.963, 3.523, 7.844], [4.079, 7.985, 12.38], [9.743, 6.851, 9.135], [7.132, 1.901, 14.261], [2.159, 1.974, 11.053], [8.121, 8.499, 13.214], [3.498, 5.577, 10.025], [4.503, 5.054, 12.431], [7.691, 3.828, 17.461], [6.573, 4.87, 8.25], [2.074, 9.091, 7.335], [7.204, 1.747, 12.604], [5.845, 0.73, 10.592], [6.537, 3.346, 14.729], [1.684, 1.328, 12.444], [7.17, 0.528, 11.524], [6.244, 4.941, 6.643], [4.938, 7.596, 6.685], [1.471, 7.997, 8.33], [6.199, 8.6, 6.957], [1.042, 6.544, 5.806], [1.518, 5.007, 5.522], [0.704, 3.779, 6.242], [9.98, 10.051, 19.077], [4.3, 0.298, 20.165], [6.342, 6.565, 22.161], [9.842, 4.042, 21.971], [6.151, 6.682, 19.86], [8.092, 5.45, 22.453], [8.088, 9.329, 23.907], [8.324, 0.302, 20.146], [6.342, 4.04, 21.969], [9.076, 6.265, 17.565], [2.842, 6.564, 22.162], [7.38, 8.076, 19.055], [4.591, 5.45, 22.453], [1.09, 0.202, 22.439], [8.095, 6.89, 23.973], [1.04, 5.526, 20.363], [9.841, 1.321, 22.153], [8.405, 9.506, 17.334], [10.41, 7.953, 19.025], [10.027, 1.565, 18.409], [4.93, 8.283, 19.952], [4.589, 9.33, 23.91], [4.592, 6.889, 23.976], [1.194, 10.226, 20.127], [6.339, 9.293, 21.957], [4.59, 4.076, 23.922], [9.842, 6.567, 22.151], [4.589, 1.634, 23.967], [9.842, 9.296, 21.955], [6.342, 8.039, 23.543], [1.435, 7.857, 17.581], [7.537, 8.592, 14.765], [2.842, 9.29, 21.956], [7.349, 7.776, 17.008], [9.747, 6.087, 19.588], [2.773, 9.376, 17.891], [9.79, 4.156, 18.977], [1.09, 5.45, 22.452], [9.842, 8.038, 23.538], [1.092, 4.076, 23.924], [1.091, 1.633, 23.97], [4.474, 3.963, 18.178], [2.842, 8.039, 23.544], [2.84, 1.317, 22.151], [0.483, 9.743, 17.146], [5.254, 9.414, 14.75], [9.841, 2.783, 23.551], [6.341, 2.782, 23.549], [5.65, 8.694, 16.556], [2.202, 0.348, 16.478], [8.09, 4.076, 23.925], [2.282, 3.035, 19.235], [2.84, 4.04, 21.968], [6.093, 6.176, 17.899], [3.299, 9.937, 15.113], [4.59, 0.201, 22.437], [1.086, 6.889, 23.973], [6.341, 1.317, 22.155], [0.73, 3.231, 17.924], [4.211, 2.069, 18.961], [8.091, 1.634, 23.971], [3.072, 9.077, 19.884], [2.632, 7.184, 19.105], [6.224, 1.77, 18.956], [1.67, 7.297, 15.749], [1.09, 9.328, 23.909], [2.791, 5.105, 19.466], [8.091, 0.204, 22.438], [7.942, 5.674, 20.332], [4.575, 5.488, 20.344], [5.81, 4.485, 16.845], [2.841, 2.783, 23.547], [9.988, 4.116, 16.142], [1.438, 4.395, 13.77], [6.367, 10.012, 19.48], [8.706, 1.645, 14.742], [1.56, 2.392, 16.271], [9.335, 10.106, 15.441], [0.819, 0.399, 14.824], [6.073, 5.483, 13.807], [1.289, 5.578, 11.768], [2.386, 5.326, 15.46], [4.612, 5.25, 15.46], [7.531, 5.714, 15.732], [6.214, 0.647, 14.77], [1.752, 5.14, 17.644], [2.523, 7.45, 12.536], [8.239, 2.578, 19.366], [1.86, 9.733, 13.296], [3.791, 1.239, 17.34], [0.337, 2.634, 14.423], [4.015, 9.578, 12.712]]}, "structure_after_r2SCAN": {"cell_angstrom": [10.5, 10.5, 29.0], "elements": "O O Si O Si O O O O O Si Si O O O O O O O Si O O Si O O O O O Si O O O O Si O Si O Si O O Si O O O Si O O O Si O Si Si Si Si Si O O O O O O O O O Si Si Si Si O Si O Si Hf O O O Hf Hf O O O O O O Hf Hf O O O O O O O O O O O O O O O Hf Hf O O Hf Hf O O Hf Hf O O O Hf O O Hf Hf Hf O Hf O O O O O Hf O O Hf Hf O Hf O O O O Hf Hf O O Hf Hf O O Gd O O Gd O Gd Gd Gd O O O O O Gd Gd O Gd O", "tags": "00010011011110000011101100110101000001010110010010111111110011111000000011221221212122212111122122222211211112222122112211212112221121111212111211111111111111111111", "positions_angstrom": [[3.497, 2.172, 6.122], [4.709, 10.22, 8.449], [0.591, 2.062, 8.484], [7.535, 2.661, 9.242], [2.102, 1.363, 6.132], [1.678, 7.81, 5.024], [0.798, 2.043, 10.067], [2.694, 3.474, 11.09], [9.574, 1.588, 8.14], [8.39, 0.583, 10.472], [6.758, 4.016, 9.629], [8.431, 6.087, 11.433], [5.335, 3.669, 10.361], [1.025, 2.388, 5.467], [9.637, 4.157, 6.215], [4.038, 8.484, 5.676], [7.383, 0.137, 8.091], [5.687, 0.768, 6.282], [4.646, 7.66, 10.845], [4.036, 4.41, 10.928], [0.279, 5.878, 9.779], [10.448, 8.305, 8.757], [4.649, 0.995, 9.455], [7.449, 4.912, 10.826], [1.365, 6.654, 7.405], [8.922, 6.267, 7.836], [8.606, 7.2, 10.268], [2.353, 7.887, 9.673], [2.509, 8.99, 5.782], [9.521, 8.958, 13.307], [2.26, 10.498, 5.257], [3.246, 1.096, 10.22], [4.19, 7.248, 8.053], [8.236, 1.189, 8.959], [9.948, 6.637, 5.489], [6.011, 10.142, 7.423], [7.526, 5.428, 5.795], [3.771, 7.106, 9.596], [5.747, 3.474, 6.197], [4.976, 7.637, 13.578], [4.978, 2.168, 6.736], [7.582, 6.983, 12.574], [9.664, 5.476, 12.221], [4.911, 2.234, 8.38], [9.001, 5.64, 6.344], [7.118, 9.619, 12.289], [5.216, 6.1, 6.157], [1.629, 1.094, 7.681], [8.451, 4.97, 16.454], [0.963, 3.523, 7.844], [3.976, 8.013, 12.319], [9.716, 6.864, 9.12], [6.921, 1.956, 14.163], [2.116, 1.936, 11.013], [7.984, 8.498, 13.146], [3.473, 5.53, 9.875], [4.247, 5.111, 12.326], [7.431, 3.919, 17.233], [6.573, 4.87, 8.25], [2.074, 9.091, 7.335], [7.074, 1.801, 12.516], [5.792, 0.74, 10.556], [6.242, 3.361, 14.605], [1.623, 1.32, 12.396], [7.098, 0.544, 11.486], [6.244, 4.941, 6.643], [4.938, 7.596, 6.685], [1.471, 7.997, 8.33], [6.199, 8.6, 6.957], [1.042, 6.544, 5.806], [1.518, 5.007, 5.522], [0.704, 3.779, 6.242], [9.624, 10.132, 18.866], [3.979, 0.373, 19.796], [5.974, 6.607, 21.77], [9.474, 4.084, 21.581], [5.824, 6.774, 19.549], [7.724, 5.492, 22.063], [7.72, 9.371, 23.516], [7.917, 0.378, 19.82], [5.974, 4.083, 21.579], [8.856, 6.376, 17.258], [2.474, 6.607, 21.772], [7.181, 8.053, 18.816], [4.224, 5.493, 22.062], [0.722, 0.244, 22.048], [7.727, 6.932, 23.583], [0.686, 5.618, 20.012], [9.473, 1.364, 21.762], [8.047, 9.628, 17.204], [10.079, 8.045, 18.777], [9.7, 1.666, 18.198], [4.634, 8.372, 19.475], [4.221, 9.372, 23.52], [4.224, 6.932, 23.586], [0.871, 10.316, 19.81], [5.971, 9.335, 21.567], [4.222, 4.118, 23.532], [9.474, 6.61, 21.761], [4.222, 1.676, 23.577], [9.474, 9.338, 21.565], [5.975, 8.082, 23.153], [1.068, 7.932, 17.319], [7.392, 8.565, 14.692], [2.474, 9.333, 21.566], [7.129, 7.762, 16.775], [9.388, 6.204, 19.319], [2.445, 9.423, 17.583], [9.483, 4.303, 18.635], [0.723, 5.492, 22.061], [9.474, 8.08, 23.148], [0.724, 4.118, 23.533], [0.723, 1.676, 23.579], [4.081, 4.077, 17.848], [2.474, 8.081, 23.154], [2.473, 1.359, 21.761], [0.15, 9.83, 16.953], [4.998, 9.494, 14.657], [9.474, 2.826, 23.161], [5.973, 2.825, 23.159], [5.458, 8.865, 16.481], [1.908, 0.417, 16.277], [7.722, 4.118, 23.535], [1.95, 3.124, 18.93], [2.472, 4.083, 21.578], [5.85, 6.235, 17.597], [3.081, 10.016, 14.955], [4.222, 0.243, 22.047], [0.719, 6.931, 23.583], [5.973, 1.36, 21.765], [0.388, 3.289, 17.663], [3.872, 2.184, 18.694], [7.723, 1.676, 23.581], [2.781, 9.156, 19.537], [2.297, 7.268, 18.796], [5.877, 2.004, 18.614], [1.4, 7.463, 15.466], [0.722, 9.371, 23.519], [2.446, 5.198, 19.141], [7.723, 0.246, 22.048], [7.579, 5.624, 19.974], [4.24, 5.575, 19.98], [5.542, 4.485, 16.632], [2.473, 2.825, 23.157], [9.729, 4.161, 15.876], [1.36, 4.392, 13.599], [6.052, 10.099, 18.81], [8.481, 1.775, 14.658], [1.272, 2.429, 16.07], [9.049, 10.223, 15.328], [0.573, 0.428, 14.653], [5.931, 5.502, 13.621], [1.298, 5.57, 11.691], [2.214, 5.453, 15.266], [4.441, 5.341, 15.246], [7.324, 5.746, 15.482], [6.052, 0.661, 14.647], [1.427, 5.234, 17.35], [2.438, 7.438, 12.474], [7.916, 2.761, 19.235], [1.614, 9.66, 13.2], [3.507, 1.303, 17.093], [0.147, 2.672, 14.18], [3.858, 9.605, 12.598]]}, "run_times": ["melt and quench of 2 cells with the learned potential PET-MAD, 64 runs (164 atoms): 2,354 to 4,982 s each on 4 vCPUs (AMD EPYC, Intel Xeon).", "r²SCAN relaxation in VASP, 128 runs (164 atoms): 1,077 to 14,718 s each on 16 vCPUs (AMD EPYC, Intel Xeon).", "HSE06 single point in VASP, 4 runs (164 atoms): 1,086 to 1,858 s each on 16 vCPUs (AMD EPYC)."]}